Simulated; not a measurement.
{"formula": "Sc3Co2In", "space_group": "P4/mmm", "property": "magnetic ground state among collinear orders", "method": {"name": "r²SCAN", "program": "dft", "known_error": "On metals of V to Ni other than oxides and halides in our tests, it told rightly whether a magnet has a net moment or is an antiferromagnet in 82 of 96, made strong magnets' net moments 14% too large on average, and gave moments to 13 of 22 that have no magnetic order. Its competing phases and elements may have used any of our builds. Put on one zero, their energies agreed within 0.13 meV per atom in nine of ten, but about one magnetic run in fifty ended in another state."}, "notes": ["The moments are spins alone, and a site's is that within a sphere whose radius is about 0.4 of its atom's shortest bond.", "A label such as Sc1 counts that element's sites, in the structure's order.", "The polarisation is averaged over about 0.1 eV.", "Moments that are too large can reverse the polarisation's sign, as they do in iron.", "In our tests r²SCAN made most magnetic metals' net moments too large, a few by over half. A weak moment can be several times too large, and even a large one may not be real."], "caution": "Some of these results are doubtful; see the notes after them.", "structure": {"cell": {"a": 3.228, "c": 10.332}, "sites": [["Sc", "1a", 0, 0, 0], ["Sc", "2g", 0, 0, 0.2959], ["Co", "2h", 0.5, 0.5, 0.1569], ["In", "1d", 0.5, 0.5, 0.5]], "relaxed_in": "r²SCAN", "starting_structure": "a calculated one from the Open Quantum Materials Database"}, "values": {"magnetic_order": "ferromagnetic", "kind_of_order_is_decided_in_this_method": true, "net_moment_μB_per_formula_unit": 1.33, "magnetisation_T": 0.14, "site_moments_μB": {"Sc1": -0.32, "Sc2": -0.2, "Co": 1.42, "In": 0.03}, "spin_polarisation_at_fermi_level_percent": 36, "list_of_orders": [{"order": "parallel spins", "energy_meV_per_magnetic_atom": 0}, {"order": "spins opposed in none of the Co–Co pairs at 3.23 Å, none at 4.57 Å and all at 7.09 Å", "energy_meV_per_magnetic_atom": 11.5}, {"order": "spins opposed in 1/5 of the Co–Co pairs at 3.23 Å, half at 4.57 Å and all at 7.09 Å", "energy_meV_per_magnetic_atom": 73}, {"order": "spins opposed in 1/5 of the Co–Co pairs at 3.23 Å, 3/8 at 4.57 Å and none at 7.09 Å", "energy_meV_per_magnetic_atom": 78}, {"order": "spins opposed in all of the Co–Co pairs at 3.23 Å, none at 4.57 Å and all at 7.09 Å", "energy_meV_per_magnetic_atom": 242}]}, "ground_state": {"method": "r²SCAN", "program": "dft", "energy_above_hull_meV_per_atom": 0}, "notes_on_the_results": {"notes": ["By their coarse meshes of k-points, the list's energies can be several meV off.", "The opposed moments on Sc are too small to count in the order's name, and over 0.5 μB they would make it ferrimagnetic.", "This is the lowest state found from 15 collinear starts. The list's distances and energies, per Co, are from rougher runs with fewer k-points, on the structure relaxed from parallel spins. With the two compared states relaxed and with the full k-points, the best other state lies 6.7 meV per Co higher. The list leaves out further states, from +79 up."]}}